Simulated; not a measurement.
{"series": "F atoms in place of O in amorphous In–Ga–Zn oxides in which Zn is 5/6 of the cations", "what_changes": "how much of the rest is Ga, in place of In, and the rate of cooling where the members' names differ in it", "about": "These values are gathered from the members' own records, and the series may have further members that aren't given here. A pair of members is compared in the methods that have both. The methods disagree on it if two put it in opposite orders, each by more than any stated margin, and it's otherwise too close to tell if one is within that margin. Signs are counted likewise. A percentage is null where the mean size is within the margin. Agreement between methods doesn't show that they're right.", "quantities": [{"quantity": "the mean over sites of the barrier of the lowest hop found at charge +1 (F moves to another place), in eV", "methods_and_checks": ["Plane-wave PAW DFT in our DFT code, in periodic amorphous cells of about 72 metal atoms that a learned potential quenched and r²SCAN relaxed. r²SCAN found the structures, and the hybrids are single points there. DD-PBE0 has 1/ε∞ of exact exchange, and HISS is a double range-separated hybrid. Each site is an O that was chosen at random, apart from its cell's others. \"HSE06, relaxed\" is no single point, but has each structure converged again in HSE06. At each charge DFT relaxed starting structures about the site. Where a first round of those gave a form of the wanted sort, with an even number of electrons, a learned potential proposed more. The lowest form of that sort was taken, which needn't be the lowest in the cell. Where hops were searched, it then settled, step by step, into any lower minimum that it reaches with its charge kept, either over less than 0.2 eV or, if that minimum is no hop away, by a way no higher than its lowest hop. The film wasn't annealed about it. At +1 it's the ion F⁻ at the chosen O's site, or within 2.5 Å of it. At −1, r²SCAN searched for a form that traps two further electrons on metals, of which one lies within 4.2 Å of that site or of the ion. Where there is none, or the level (+1/−1) lies over the conduction edge, it's a shallow donor as far as this search shows, and any such trap is at most metastable. Its starts had the ion at or beside its site, so that form and level are for an ion that has had no time to diffuse away. Parting into a neutral vacancy and a distant ion is often lower, and is estimated apart, where both were calculated. That adds the vacancy's formation energy to that of the added ion that is its cell's lowest in r²SCAN, with no interaction or barrier. Charge 0 wasn't searched, since all three traps of one electron that we tested gave it to the band in a larger cell. A hop moves the defect by over 1.5 Å, or changes which anions are bonded to each other. It keeps its charge all the way, and in r²SCAN has a barrier back of at least 0.15 eV. Ways on which the charge leaves for a band weren't aimed at, and don't count. A move of under 2.5 Å counts only if the ion both loses a metal and gains one. Changing places with an O was hardly searched. A hop may only cross the void that it's in, and leaving that can take several times as much, so the lowest doesn't show how mobile it is. Its hops were aimed at places between the film's atoms. Most leave its own site vacant, though an O may move in. Those by way of a second vacancy, which may be far lower, weren't searched. A hop's barrier is r²SCAN's highest saddle over the start, with no zero-point energy or correction for images. Where it has several, those within 0.1 eV of that one were tested too, and some lower ones, as where its prefactor is large. Its rate adds the waiting time over any of them that lengthens the wait by a quarter or more in some method. An untested one may still be the slowest. A rate is along that one way, and counts no time in any minimum but the start. A hop's end may fall further. A single hop may be undone, so these aren't the activation energies of diffusion. A hop is a site's lowest of its sort in r²SCAN, even where the defect would sooner ionise. A site has no value where none of that sort was converged, and may have none where its search suggests a lower one, so those that have one needn't be typical. Nor has it one in a method in which the hop is shallow, with a filled level at its start or a counted saddle over the conduction edge or within 0.3 eV of it. Of a site's hops that end with the same sort of bonds among anions, only the lowest counts, and none does where a lower way was left unjoined. Two sites that lead to one form and hop count once. The methods share their sites, so they can agree on a difference that is only the sites' scatter. At 14 sites of seven such defects in two compositions, r²SCAN's search was repeated with about twice the starts and paths. Two, of F and Cl in an O's place, found lower starts and hadn't ended. Of the others' 14 lowest barriers, eight stayed within 0.05 eV, and six fell, by 3 to 23%, so a lower hop is often missed. Converged again in cells four times as large, in r²SCAN at the lower cutoff, 13 barriers moved by 0.06 eV (root mean square; 4% of their mean), and one of them by about 20%. Another, which moves 26 atoms, didn't converge there. At the same structures, 94 r²SCAN barriers, none of them O₂'s, differed in VASP by 0.05 eV (root mean square; 4% of their mean), and the oxide ion's by 9%. Against the RPA at the same structures, 131 barriers of F, Cl, N₂ and the oxide ion differed by 8% in r²SCAN, 4% in HSE06, 5% in DD-PBE0 and 14% in HISS (root mean squares, over their mean of 1.3 eV). These defects' prefactors weren't tested, and nor was the harmonic approximation. We know of no measured barrier or rate that is surely this defect's, so these values are unchecked."], "members": [{"member": "In:Ga:Zn = 1:0:5, cooled at 30 K/ps", "note": "Over 9 of 12 sites, with a standard error of about 0.14. Those that have it needn't be typical.", "r²SCAN": 1.55, "HSE06": 1.61, "DD-PBE0": 1.61, "HISS": 1.65, "HSE06, relaxed": 1.61}, {"member": "In:Ga:Zn = 0:1:5, cooled at 30 K/ps", "note": "Over 13 of 14 sites, with a standard error of about 0.12.", "r²SCAN": 1.3, "HSE06": 1.37, "DD-PBE0": 1.4, "HISS": 1.49, "HSE06, relaxed": 1.37}], "agreement": {"margin": 0.2, "all methods": {"on_each_member's_sign": {"agree": 2, "disagree": 0}, "on_each_pair's_order": {"agree": 0, "disagree": 0, "too_close_to_tell": 1}}, "HSE06 against r²SCAN": {"on_each_member's_sign": {"agree": 2, "disagree": 0}, "on_each_pair's_order": {"agree": 1, "disagree": 0}, "mean_difference": 0.065, "mean_absolute_difference_as_percent_of_the_mean_size": 4.6, "mean_absolute_difference_in_changes_between_members_as_percent_of_their_mean_size": 4.0}, "DD-PBE0 against r²SCAN": {"on_each_member's_sign": {"agree": 2, "disagree": 0}, "on_each_pair's_order": {"agree": 1, "disagree": 0}, "mean_difference": 0.08, "mean_absolute_difference_as_percent_of_the_mean_size": 5.6, "mean_absolute_difference_in_changes_between_members_as_percent_of_their_mean_size": 16.0}, "HISS against r²SCAN": {"on_each_member's_sign": {"agree": 2, "disagree": 0}, "on_each_pair's_order": {"agree": 0, "disagree": 0, "too_close_to_tell": 1}, "mean_difference": 0.145, "mean_absolute_difference_as_percent_of_the_mean_size": 10.2, "mean_absolute_difference_in_changes_between_members_as_percent_of_their_mean_size": 36.0}, "HSE06, relaxed against r²SCAN": {"on_each_member's_sign": {"agree": 2, "disagree": 0}, "on_each_pair's_order": {"agree": 1, "disagree": 0}, "mean_difference": 0.065, "mean_absolute_difference_as_percent_of_the_mean_size": 4.6, "mean_absolute_difference_in_changes_between_members_as_percent_of_their_mean_size": 4.0}}}, {"quantity": "the mean over sites of log10 of the rate per second of the lowest hop found at charge +1 (F moves to another place), at 400 °C", "methods_and_checks": ["Plane-wave PAW DFT in our DFT code, in periodic amorphous cells of about 72 metal atoms that a learned potential quenched and r²SCAN relaxed. r²SCAN found the structures, and the hybrids are single points there. DD-PBE0 has 1/ε∞ of exact exchange, and HISS is a double range-separated hybrid. Each site is an O that was chosen at random, apart from its cell's others. \"HSE06, relaxed\" is no single point, but has each structure converged again in HSE06. At each charge DFT relaxed starting structures about the site. Where a first round of those gave a form of the wanted sort, with an even number of electrons, a learned potential proposed more. The lowest form of that sort was taken, which needn't be the lowest in the cell. Where hops were searched, it then settled, step by step, into any lower minimum that it reaches with its charge kept, either over less than 0.2 eV or, if that minimum is no hop away, by a way no higher than its lowest hop. The film wasn't annealed about it. At +1 it's the ion F⁻ at the chosen O's site, or within 2.5 Å of it. At −1, r²SCAN searched for a form that traps two further electrons on metals, of which one lies within 4.2 Å of that site or of the ion. Where there is none, or the level (+1/−1) lies over the conduction edge, it's a shallow donor as far as this search shows, and any such trap is at most metastable. Its starts had the ion at or beside its site, so that form and level are for an ion that has had no time to diffuse away. Parting into a neutral vacancy and a distant ion is often lower, and is estimated apart, where both were calculated. That adds the vacancy's formation energy to that of the added ion that is its cell's lowest in r²SCAN, with no interaction or barrier. Charge 0 wasn't searched, since all three traps of one electron that we tested gave it to the band in a larger cell. A hop moves the defect by over 1.5 Å, or changes which anions are bonded to each other. It keeps its charge all the way, and in r²SCAN has a barrier back of at least 0.15 eV. Ways on which the charge leaves for a band weren't aimed at, and don't count. A move of under 2.5 Å counts only if the ion both loses a metal and gains one. Changing places with an O was hardly searched. A hop may only cross the void that it's in, and leaving that can take several times as much, so the lowest doesn't show how mobile it is. Its hops were aimed at places between the film's atoms. Most leave its own site vacant, though an O may move in. Those by way of a second vacancy, which may be far lower, weren't searched. A hop's barrier is r²SCAN's highest saddle over the start, with no zero-point energy or correction for images. Where it has several, those within 0.1 eV of that one were tested too, and some lower ones, as where its prefactor is large. Its rate adds the waiting time over any of them that lengthens the wait by a quarter or more in some method. An untested one may still be the slowest. A rate is along that one way, and counts no time in any minimum but the start. A hop's end may fall further. A single hop may be undone, so these aren't the activation energies of diffusion. A hop is a site's lowest of its sort in r²SCAN, even where the defect would sooner ionise. A site has no value where none of that sort was converged, and may have none where its search suggests a lower one, so those that have one needn't be typical. Nor has it one in a method in which the hop is shallow, with a filled level at its start or a counted saddle over the conduction edge or within 0.3 eV of it. Of a site's hops that end with the same sort of bonds among anions, only the lowest counts, and none does where a lower way was left unjoined. Rates are from harmonic transition-state theory with quantum modes and no thermal expansion, times Skodje and Truhlar's tunnelling factor for a parabolic barrier. A prefactor is one saddle's rate divided by exp(−barrier/kT), so it includes the zero-point energy, which the barrier leaves out. Every method's rate has r²SCAN's prefactor, in which any other mode within 15 cm⁻¹ of zero counts as 15. Two sites that lead to one form and hop count once. The methods share their sites, so they can agree on a difference that is only the sites' scatter. At 14 sites of seven such defects in two compositions, r²SCAN's search was repeated with about twice the starts and paths. Two, of F and Cl in an O's place, found lower starts and hadn't ended. Of the others' 14 lowest barriers, eight stayed within 0.05 eV, and six fell, by 3 to 23%, so a lower hop is often missed. Converged again in cells four times as large, in r²SCAN at the lower cutoff, 13 barriers moved by 0.06 eV (root mean square; 4% of their mean), and one of them by about 20%. Another, which moves 26 atoms, didn't converge there. At the same structures, 94 r²SCAN barriers, none of them O₂'s, differed in VASP by 0.05 eV (root mean square; 4% of their mean), and the oxide ion's by 9%. Against the RPA at the same structures, 131 barriers of F, Cl, N₂ and the oxide ion differed by 8% in r²SCAN, 4% in HSE06, 5% in DD-PBE0 and 14% in HISS (root mean squares, over their mean of 1.3 eV). These defects' prefactors weren't tested, and nor was the harmonic approximation. We know of no measured barrier or rate that is surely this defect's, so these values are unchecked."], "members": [{"member": "In:Ga:Zn = 1:0:5, cooled at 30 K/ps", "note": "Over 9 of 12 sites, with a standard error of about 1.07. Those that have it needn't be typical.", "r²SCAN": 1.2, "HSE06": 0.7, "DD-PBE0": 0.7, "HISS": 0.4, "HSE06, relaxed": 0.7}, {"member": "In:Ga:Zn = 0:1:5, cooled at 30 K/ps", "note": "Over 13 of 14 sites, with a standard error of about 0.96.", "r²SCAN": 3.5, "HSE06": 3.1, "DD-PBE0": 2.8, "HISS": 2.1, "HSE06, relaxed": 3.1}], "agreement": {"margin": 1.51, "all methods": {"on_each_member's_sign": {"agree": 1, "disagree": 0, "too_close_to_tell": 1}, "on_each_pair's_order": {"agree": 1, "disagree": 0}}, "HSE06 against r²SCAN": {"on_each_member's_sign": {"agree": 1, "disagree": 0, "too_close_to_tell": 1}, "on_each_pair's_order": {"agree": 1, "disagree": 0}, "mean_difference": -0.45, "mean_absolute_difference_as_percent_of_the_mean_size": 19.1, "mean_absolute_difference_in_changes_between_members_as_percent_of_their_mean_size": 4.3}, "DD-PBE0 against r²SCAN": {"on_each_member's_sign": {"agree": 1, "disagree": 0, "too_close_to_tell": 1}, "on_each_pair's_order": {"agree": 1, "disagree": 0}, "mean_difference": -0.6, "mean_absolute_difference_as_percent_of_the_mean_size": 25.5, "mean_absolute_difference_in_changes_between_members_as_percent_of_their_mean_size": 8.7}, "HISS against r²SCAN": {"on_each_member's_sign": {"agree": 1, "disagree": 0, "too_close_to_tell": 1}, "on_each_pair's_order": {"agree": 1, "disagree": 0}, "mean_difference": -1.1, "mean_absolute_difference_as_percent_of_the_mean_size": 46.8, "mean_absolute_difference_in_changes_between_members_as_percent_of_their_mean_size": 26.1}, "HSE06, relaxed against r²SCAN": {"on_each_member's_sign": {"agree": 1, "disagree": 0, "too_close_to_tell": 1}, "on_each_pair's_order": {"agree": 1, "disagree": 0}, "mean_difference": -0.45, "mean_absolute_difference_as_percent_of_the_mean_size": 19.1, "mean_absolute_difference_in_changes_between_members_as_percent_of_their_mean_size": 4.3}}}, {"quantity": "the mean over sites of the level (+1/−1) from the conduction edge, in eV", "methods_and_checks": ["Plane-wave PAW DFT in our DFT code, in periodic amorphous cells of about 72 metal atoms that a learned potential quenched and r²SCAN relaxed. r²SCAN found the structures, and the hybrids are single points there. DD-PBE0 has 1/ε∞ of exact exchange, and HISS is a double range-separated hybrid. Each site is an O that was chosen at random, apart from its cell's others. \"HSE06, relaxed\" is no single point, but has each structure converged again in HSE06. At each charge DFT relaxed starting structures about the site. Where a first round of those gave a form of the wanted sort, with an even number of electrons, a learned potential proposed more. The lowest form of that sort was taken, which needn't be the lowest in the cell. Where hops were searched, it then settled, step by step, into any lower minimum that it reaches with its charge kept, either over less than 0.2 eV or, if that minimum is no hop away, by a way no higher than its lowest hop. The film wasn't annealed about it. At +1 it's the ion F⁻ at the chosen O's site, or within 2.5 Å of it. At −1, r²SCAN searched for a form that traps two further electrons on metals, of which one lies within 4.2 Å of that site or of the ion. Where there is none, or the level (+1/−1) lies over the conduction edge, it's a shallow donor as far as this search shows, and any such trap is at most metastable. Its starts had the ion at or beside its site, so that form and level are for an ion that has had no time to diffuse away. Parting into a neutral vacancy and a distant ion is often lower, and is estimated apart, where both were calculated. That adds the vacancy's formation energy to that of the added ion that is its cell's lowest in r²SCAN, with no interaction or barrier. Charge 0 wasn't searched, since all three traps of one electron that we tested gave it to the band in a larger cell. A formation energy has the Fermi level at the same method's conduction edge, counts F from ½F₂ and O from ½O₂ at rest, and has Kumagai and Oba's correction for a charge's images. A level (q/q′) is the Fermi level at which those charges' lowest forms tie. Unless they say otherwise, levels are counted from the same method's conduction edge in the perfect cell, with its atoms at rest, so a positive one is in the band. The valence edge is that cell's highest filled level, and a level under it means that the holes would rather be in the band. Two charges' forms may lie at different places, and what is calculated from both then includes the energy of that move. A site that has no such form, as one that traps nothing, has no value. Two sites that lead to one form count once. The methods share their sites, so they can agree on a difference that is only the sites' scatter. At 30 sites of ten such defects in three compositions, r²SCAN's search was repeated with up to twice the starts and other random shakes. Of their 55 forms, 51 kept their energy within 0.05 eV. The other four differed by 0.3 to 0.5 eV (20 to 35% of r²SCAN's mean gap), two each way, so a search can miss a lower form. The two that fell were among the five traps beside F or Cl, so the level (+1/−1) may well be too high, there by 0.15 eV. In cells four times as large, relaxed again in r²SCAN at the lower cutoff and with no new search, 55 formation energies moved by 0.13 eV, and 39 levels by 0.12 (root mean squares; both about 9% of that gap). Those of charged added O, of two holes and of two trapped electrons moved by up to 0.5. At the same structures, 16 r²SCAN levels differed in VASP by 0.04 eV, and 47 formation energies by 0.08 (root mean squares; 3 and 6% of that gap). From each method's conduction edge, 27 two-electron levels of added O, and of N, F or Cl in an O's place, lay on average 0.60 eV higher in r²SCAN than in the RPA with G₀W₀'s edge, and 0.42 higher in HSE06 (20 and 14% of G₀W₀'s gap). DD-PBE0's and HISS's differed from the RPA's by 2 and 4% of it (root mean squares). No energy or level of this defect in an amorphous film was compared with a measurement, so those and their trends with composition are unchecked. In crystals, the enthalpies of making ZnF₂ and GaF₃ from their metals' oxides and F₂, with O₂ given off, were compared with measured ones, at 298 K and with r²SCAN's harmonic modes. HSE06's were 2.5% off (0.05 eV for each F; a root mean square), within our bar of 0.2 eV, r²SCAN's and DD-PBE0's 3%, and HISS's 6%. In crystalline In₂O₃ and ZnO, r²SCAN's search found no form that traps further electrons. That agrees with measured films of In₂O₃ and (Mg,Zn)O, in which F is a shallow donor, though most of their F gives no carrier. HSE06's gap of amorphous InGaZnO₄ is 21% under measured ones, and DD-PBE0's and HISS's are 8 to 9% over."], "members": [{"member": "In:Ga:Zn = 1:0:5, cooled at 30 K/ps", "note": "Over 11 of 12 sites, with a standard error of about 0.10. At 11 of the 11 the trap is shallow in r²SCAN, and a larger cell may not hold it. Hops were searched at 11 sites, which lets a form settle lower.", "r²SCAN": 1.16, "HSE06": 0.99, "DD-PBE0": 0.68, "HISS": 0.75, "HSE06, relaxed": 0.96}, {"member": "In:Ga:Zn = 0:1:5, cooled at 30 K/ps", "note": "Over 14 of 14 sites, with a standard error of about 0.07. At 4 of the 14 the trap is shallow in r²SCAN, and a larger cell may not hold it. Hops were searched at 14 sites, which lets a form settle lower.", "r²SCAN": 0.65, "HSE06": 0.41, "DD-PBE0": -0.01, "HISS": 0.16, "HSE06, relaxed": 0.4}], "agreement": {"margin": 0.14, "all methods": {"on_each_member's_sign": {"agree": 1, "disagree": 0, "too_close_to_tell": 1}, "on_each_pair's_order": {"agree": 1, "disagree": 0}}, "HSE06 against r²SCAN": {"on_each_member's_sign": {"agree": 2, "disagree": 0}, "on_each_pair's_order": {"agree": 1, "disagree": 0}, "mean_difference": -0.205, "mean_absolute_difference_as_percent_of_the_mean_size": 22.7, "mean_absolute_difference_in_changes_between_members_as_percent_of_their_mean_size": 13.7}, "DD-PBE0 against r²SCAN": {"on_each_member's_sign": {"agree": 1, "disagree": 0, "too_close_to_tell": 1}, "on_each_pair's_order": {"agree": 1, "disagree": 0}, "mean_difference": -0.57, "mean_absolute_difference_as_percent_of_the_mean_size": 63.0, "mean_absolute_difference_in_changes_between_members_as_percent_of_their_mean_size": 35.3}, "HISS against r²SCAN": {"on_each_member's_sign": {"agree": 2, "disagree": 0}, "on_each_pair's_order": {"agree": 1, "disagree": 0}, "mean_difference": -0.45, "mean_absolute_difference_as_percent_of_the_mean_size": 49.7, "mean_absolute_difference_in_changes_between_members_as_percent_of_their_mean_size": 15.7}, "HSE06, relaxed against r²SCAN": {"on_each_member's_sign": {"agree": 2, "disagree": 0}, "on_each_pair's_order": {"agree": 1, "disagree": 0}, "mean_difference": -0.225, "mean_absolute_difference_as_percent_of_the_mean_size": 24.9, "mean_absolute_difference_in_changes_between_members_as_percent_of_their_mean_size": 9.8}}}, {"quantity": "the mean over sites of the formation energy at charge +1, in eV", "methods_and_checks": ["Plane-wave PAW DFT in our DFT code, in periodic amorphous cells of about 72 metal atoms that a learned potential quenched and r²SCAN relaxed. r²SCAN found the structures, and the hybrids are single points there. DD-PBE0 has 1/ε∞ of exact exchange, and HISS is a double range-separated hybrid. Each site is an O that was chosen at random, apart from its cell's others. \"HSE06, relaxed\" is no single point, but has each structure converged again in HSE06. At each charge DFT relaxed starting structures about the site. Where a first round of those gave a form of the wanted sort, with an even number of electrons, a learned potential proposed more. The lowest form of that sort was taken, which needn't be the lowest in the cell. Where hops were searched, it then settled, step by step, into any lower minimum that it reaches with its charge kept, either over less than 0.2 eV or, if that minimum is no hop away, by a way no higher than its lowest hop. The film wasn't annealed about it. At +1 it's the ion F⁻ at the chosen O's site, or within 2.5 Å of it. At −1, r²SCAN searched for a form that traps two further electrons on metals, of which one lies within 4.2 Å of that site or of the ion. Where there is none, or the level (+1/−1) lies over the conduction edge, it's a shallow donor as far as this search shows, and any such trap is at most metastable. Its starts had the ion at or beside its site, so that form and level are for an ion that has had no time to diffuse away. Parting into a neutral vacancy and a distant ion is often lower, and is estimated apart, where both were calculated. That adds the vacancy's formation energy to that of the added ion that is its cell's lowest in r²SCAN, with no interaction or barrier. Charge 0 wasn't searched, since all three traps of one electron that we tested gave it to the band in a larger cell. A formation energy has the Fermi level at the same method's conduction edge, counts F from ½F₂ and O from ½O₂ at rest, and has Kumagai and Oba's correction for a charge's images. A level (q/q′) is the Fermi level at which those charges' lowest forms tie. Unless they say otherwise, levels are counted from the same method's conduction edge in the perfect cell, with its atoms at rest, so a positive one is in the band. The valence edge is that cell's highest filled level, and a level under it means that the holes would rather be in the band. Two charges' forms may lie at different places, and what is calculated from both then includes the energy of that move. A site that has no such form, as one that traps nothing, has no value. Two sites that lead to one form count once. The methods share their sites, so they can agree on a difference that is only the sites' scatter. At 30 sites of ten such defects in three compositions, r²SCAN's search was repeated with up to twice the starts and other random shakes. Of their 55 forms, 51 kept their energy within 0.05 eV. The other four differed by 0.3 to 0.5 eV (20 to 35% of r²SCAN's mean gap), two each way, so a search can miss a lower form. The two that fell were among the five traps beside F or Cl, so the level (+1/−1) may well be too high, there by 0.15 eV. In cells four times as large, relaxed again in r²SCAN at the lower cutoff and with no new search, 55 formation energies moved by 0.13 eV, and 39 levels by 0.12 (root mean squares; both about 9% of that gap). Those of charged added O, of two holes and of two trapped electrons moved by up to 0.5. At the same structures, 16 r²SCAN levels differed in VASP by 0.04 eV, and 47 formation energies by 0.08 (root mean squares; 3 and 6% of that gap). From each method's conduction edge, 27 two-electron levels of added O, and of N, F or Cl in an O's place, lay on average 0.60 eV higher in r²SCAN than in the RPA with G₀W₀'s edge, and 0.42 higher in HSE06 (20 and 14% of G₀W₀'s gap). DD-PBE0's and HISS's differed from the RPA's by 2 and 4% of it (root mean squares). No energy or level of this defect in an amorphous film was compared with a measurement, so those and their trends with composition are unchecked. In crystals, the enthalpies of making ZnF₂ and GaF₃ from their metals' oxides and F₂, with O₂ given off, were compared with measured ones, at 298 K and with r²SCAN's harmonic modes. HSE06's were 2.5% off (0.05 eV for each F; a root mean square), within our bar of 0.2 eV, r²SCAN's and DD-PBE0's 3%, and HISS's 6%. In crystalline In₂O₃ and ZnO, r²SCAN's search found no form that traps further electrons. That agrees with measured films of In₂O₃ and (Mg,Zn)O, in which F is a shallow donor, though most of their F gives no carrier. HSE06's gap of amorphous InGaZnO₄ is 21% under measured ones, and DD-PBE0's and HISS's are 8 to 9% over."], "members": [{"member": "In:Ga:Zn = 1:0:5, cooled at 30 K/ps", "note": "Over 12 of 12 sites, with a standard error of about 0.13. Hops were searched at 11 sites, which lets a form settle lower.", "r²SCAN": -1.48, "HSE06": -1.28, "DD-PBE0": -0.97, "HISS": -0.98, "HSE06, relaxed": -1.26}, {"member": "In:Ga:Zn = 0:1:5, cooled at 30 K/ps", "note": "Over 14 of 14 sites, with a standard error of about 0.10. Hops were searched at 14 sites, which lets a form settle lower.", "r²SCAN": -0.89, "HSE06": -0.6, "DD-PBE0": -0.17, "HISS": -0.25, "HSE06, relaxed": -0.59}], "agreement": {"margin": 0.18, "all methods": {"on_each_member's_sign": {"agree": 1, "disagree": 0, "too_close_to_tell": 1}, "on_each_pair's_order": {"agree": 1, "disagree": 0}}, "HSE06 against r²SCAN": {"on_each_member's_sign": {"agree": 2, "disagree": 0}, "on_each_pair's_order": {"agree": 1, "disagree": 0}, "mean_difference": 0.245, "mean_absolute_difference_as_percent_of_the_mean_size": 20.7, "mean_absolute_difference_in_changes_between_members_as_percent_of_their_mean_size": 15.3}, "DD-PBE0 against r²SCAN": {"on_each_member's_sign": {"agree": 1, "disagree": 0, "too_close_to_tell": 1}, "on_each_pair's_order": {"agree": 1, "disagree": 0}, "mean_difference": 0.615, "mean_absolute_difference_as_percent_of_the_mean_size": 51.9, "mean_absolute_difference_in_changes_between_members_as_percent_of_their_mean_size": 35.6}, "HISS against r²SCAN": {"on_each_member's_sign": {"agree": 2, "disagree": 0}, "on_each_pair's_order": {"agree": 1, "disagree": 0}, "mean_difference": 0.57, "mean_absolute_difference_as_percent_of_the_mean_size": 48.1, "mean_absolute_difference_in_changes_between_members_as_percent_of_their_mean_size": 23.7}, "HSE06, relaxed against r²SCAN": {"on_each_member's_sign": {"agree": 2, "disagree": 0}, "on_each_pair's_order": {"agree": 1, "disagree": 0}, "mean_difference": 0.26, "mean_absolute_difference_as_percent_of_the_mean_size": 21.9, "mean_absolute_difference_in_changes_between_members_as_percent_of_their_mean_size": 13.6}}}, {"quantity": "the mean over sites of the formation energy at charge −1, in eV", "methods_and_checks": ["Plane-wave PAW DFT in our DFT code, in periodic amorphous cells of about 72 metal atoms that a learned potential quenched and r²SCAN relaxed. r²SCAN found the structures, and the hybrids are single points there. DD-PBE0 has 1/ε∞ of exact exchange, and HISS is a double range-separated hybrid. Each site is an O that was chosen at random, apart from its cell's others. \"HSE06, relaxed\" is no single point, but has each structure converged again in HSE06. At each charge DFT relaxed starting structures about the site. Where a first round of those gave a form of the wanted sort, with an even number of electrons, a learned potential proposed more. The lowest form of that sort was taken, which needn't be the lowest in the cell. Where hops were searched, it then settled, step by step, into any lower minimum that it reaches with its charge kept, either over less than 0.2 eV or, if that minimum is no hop away, by a way no higher than its lowest hop. The film wasn't annealed about it. At +1 it's the ion F⁻ at the chosen O's site, or within 2.5 Å of it. At −1, r²SCAN searched for a form that traps two further electrons on metals, of which one lies within 4.2 Å of that site or of the ion. Where there is none, or the level (+1/−1) lies over the conduction edge, it's a shallow donor as far as this search shows, and any such trap is at most metastable. Its starts had the ion at or beside its site, so that form and level are for an ion that has had no time to diffuse away. Parting into a neutral vacancy and a distant ion is often lower, and is estimated apart, where both were calculated. That adds the vacancy's formation energy to that of the added ion that is its cell's lowest in r²SCAN, with no interaction or barrier. Charge 0 wasn't searched, since all three traps of one electron that we tested gave it to the band in a larger cell. A formation energy has the Fermi level at the same method's conduction edge, counts F from ½F₂ and O from ½O₂ at rest, and has Kumagai and Oba's correction for a charge's images. A level (q/q′) is the Fermi level at which those charges' lowest forms tie. Unless they say otherwise, levels are counted from the same method's conduction edge in the perfect cell, with its atoms at rest, so a positive one is in the band. The valence edge is that cell's highest filled level, and a level under it means that the holes would rather be in the band. Two charges' forms may lie at different places, and what is calculated from both then includes the energy of that move. A site that has no such form, as one that traps nothing, has no value. Two sites that lead to one form count once. The methods share their sites, so they can agree on a difference that is only the sites' scatter. At 30 sites of ten such defects in three compositions, r²SCAN's search was repeated with up to twice the starts and other random shakes. Of their 55 forms, 51 kept their energy within 0.05 eV. The other four differed by 0.3 to 0.5 eV (20 to 35% of r²SCAN's mean gap), two each way, so a search can miss a lower form. The two that fell were among the five traps beside F or Cl, so the level (+1/−1) may well be too high, there by 0.15 eV. In cells four times as large, relaxed again in r²SCAN at the lower cutoff and with no new search, 55 formation energies moved by 0.13 eV, and 39 levels by 0.12 (root mean squares; both about 9% of that gap). Those of charged added O, of two holes and of two trapped electrons moved by up to 0.5. At the same structures, 16 r²SCAN levels differed in VASP by 0.04 eV, and 47 formation energies by 0.08 (root mean squares; 3 and 6% of that gap). From each method's conduction edge, 27 two-electron levels of added O, and of N, F or Cl in an O's place, lay on average 0.60 eV higher in r²SCAN than in the RPA with G₀W₀'s edge, and 0.42 higher in HSE06 (20 and 14% of G₀W₀'s gap). DD-PBE0's and HISS's differed from the RPA's by 2 and 4% of it (root mean squares). No energy or level of this defect in an amorphous film was compared with a measurement, so those and their trends with composition are unchecked. In crystals, the enthalpies of making ZnF₂ and GaF₃ from their metals' oxides and F₂, with O₂ given off, were compared with measured ones, at 298 K and with r²SCAN's harmonic modes. HSE06's were 2.5% off (0.05 eV for each F; a root mean square), within our bar of 0.2 eV, r²SCAN's and DD-PBE0's 3%, and HISS's 6%. In crystalline In₂O₃ and ZnO, r²SCAN's search found no form that traps further electrons. That agrees with measured films of In₂O₃ and (Mg,Zn)O, in which F is a shallow donor, though most of their F gives no carrier. HSE06's gap of amorphous InGaZnO₄ is 21% under measured ones, and DD-PBE0's and HISS's are 8 to 9% over."], "members": [{"member": "In:Ga:Zn = 1:0:5, cooled at 30 K/ps", "note": "Over 11 of 12 sites, with a standard error of about 0.17. At 11 of the 11 the trap is shallow in r²SCAN, and a larger cell may not hold it. Hops were searched at 11 sites, which lets a form settle lower.", "r²SCAN": 0.88, "HSE06": 0.74, "DD-PBE0": 0.43, "HISS": 0.55, "HSE06, relaxed": 0.7}, {"member": "In:Ga:Zn = 0:1:5, cooled at 30 K/ps", "note": "Over 14 of 14 sites, with a standard error of about 0.11. At 4 of the 14 the trap is shallow in r²SCAN, and a larger cell may not hold it. Hops were searched at 14 sites, which lets a form settle lower.", "r²SCAN": 0.4, "HSE06": 0.23, "DD-PBE0": -0.19, "HISS": 0.06, "HSE06, relaxed": 0.21}], "agreement": {"margin": 0.23, "all methods": {"on_each_member's_sign": {"agree": 1, "disagree": 0, "too_close_to_tell": 1}, "on_each_pair's_order": {"agree": 1, "disagree": 0}}, "HSE06 against r²SCAN": {"on_each_member's_sign": {"agree": 1, "disagree": 0, "too_close_to_tell": 1}, "on_each_pair's_order": {"agree": 1, "disagree": 0}, "mean_difference": -0.155, "mean_absolute_difference_as_percent_of_the_mean_size": 24.2, "mean_absolute_difference_in_changes_between_members_as_percent_of_their_mean_size": 6.2}, "DD-PBE0 against r²SCAN": {"on_each_member's_sign": {"agree": 1, "disagree": 0, "too_close_to_tell": 1}, "on_each_pair's_order": {"agree": 1, "disagree": 0}, "mean_difference": -0.52, "mean_absolute_difference_as_percent_of_the_mean_size": 81.2, "mean_absolute_difference_in_changes_between_members_as_percent_of_their_mean_size": 29.2}, "HISS against r²SCAN": {"on_each_member's_sign": {"agree": 1, "disagree": 0, "too_close_to_tell": 1}, "on_each_pair's_order": {"agree": 1, "disagree": 0}, "mean_difference": -0.335, "mean_absolute_difference_as_percent_of_the_mean_size": 52.3, "mean_absolute_difference_in_changes_between_members_as_percent_of_their_mean_size": 2.1}, "HSE06, relaxed against r²SCAN": {"on_each_member's_sign": {"agree": 1, "disagree": 0, "too_close_to_tell": 1}, "on_each_pair's_order": {"agree": 1, "disagree": 0}, "mean_difference": -0.185, "mean_absolute_difference_as_percent_of_the_mean_size": 28.9, "mean_absolute_difference_in_changes_between_members_as_percent_of_their_mean_size": 2.1}}}, {"quantity": "the mean over sites of the Fermi level at which the ion at charge +1 would take two electrons and part into a neutral vacancy and a distant ion, from the conduction edge, in eV", "methods_and_checks": ["Plane-wave PAW DFT in our DFT code, in periodic amorphous cells of about 72 metal atoms that a learned potential quenched and r²SCAN relaxed. r²SCAN found the structures, and the hybrids are single points there. DD-PBE0 has 1/ε∞ of exact exchange, and HISS is a double range-separated hybrid. Each site is an O that was chosen at random, apart from its cell's others. \"HSE06, relaxed\" is no single point, but has each structure converged again in HSE06. At each charge DFT relaxed starting structures about the site. Where a first round of those gave a form of the wanted sort, with an even number of electrons, a learned potential proposed more. The lowest form of that sort was taken, which needn't be the lowest in the cell. Where hops were searched, it then settled, step by step, into any lower minimum that it reaches with its charge kept, either over less than 0.2 eV or, if that minimum is no hop away, by a way no higher than its lowest hop. The film wasn't annealed about it. At +1 it's the ion F⁻ at the chosen O's site, or within 2.5 Å of it. At −1, r²SCAN searched for a form that traps two further electrons on metals, of which one lies within 4.2 Å of that site or of the ion. Where there is none, or the level (+1/−1) lies over the conduction edge, it's a shallow donor as far as this search shows, and any such trap is at most metastable. Its starts had the ion at or beside its site, so that form and level are for an ion that has had no time to diffuse away. Parting into a neutral vacancy and a distant ion is often lower, and is estimated apart, where both were calculated. That adds the vacancy's formation energy to that of the added ion that is its cell's lowest in r²SCAN, with no interaction or barrier. Charge 0 wasn't searched, since all three traps of one electron that we tested gave it to the band in a larger cell. A formation energy has the Fermi level at the same method's conduction edge, counts F from ½F₂ and O from ½O₂ at rest, and has Kumagai and Oba's correction for a charge's images. A level (q/q′) is the Fermi level at which those charges' lowest forms tie. Unless they say otherwise, levels are counted from the same method's conduction edge in the perfect cell, with its atoms at rest, so a positive one is in the band. The valence edge is that cell's highest filled level, and a level under it means that the holes would rather be in the band. Two charges' forms may lie at different places, and what is calculated from both then includes the energy of that move. A site that has no such form, as one that traps nothing, has no value. Two sites that lead to one form count once. The methods share their sites, so they can agree on a difference that is only the sites' scatter. At 30 sites of ten such defects in three compositions, r²SCAN's search was repeated with up to twice the starts and other random shakes. Of their 55 forms, 51 kept their energy within 0.05 eV. The other four differed by 0.3 to 0.5 eV (20 to 35% of r²SCAN's mean gap), two each way, so a search can miss a lower form. The two that fell were among the five traps beside F or Cl, so the level (+1/−1) may well be too high, there by 0.15 eV. In cells four times as large, relaxed again in r²SCAN at the lower cutoff and with no new search, 55 formation energies moved by 0.13 eV, and 39 levels by 0.12 (root mean squares; both about 9% of that gap). Those of charged added O, of two holes and of two trapped electrons moved by up to 0.5. At the same structures, 16 r²SCAN levels differed in VASP by 0.04 eV, and 47 formation energies by 0.08 (root mean squares; 3 and 6% of that gap). From each method's conduction edge, 27 two-electron levels of added O, and of N, F or Cl in an O's place, lay on average 0.60 eV higher in r²SCAN than in the RPA with G₀W₀'s edge, and 0.42 higher in HSE06 (20 and 14% of G₀W₀'s gap). DD-PBE0's and HISS's differed from the RPA's by 2 and 4% of it (root mean squares). No energy or level of this defect in an amorphous film was compared with a measurement, so those and their trends with composition are unchecked. In crystals, the enthalpies of making ZnF₂ and GaF₃ from their metals' oxides and F₂, with O₂ given off, were compared with measured ones, at 298 K and with r²SCAN's harmonic modes. HSE06's were 2.5% off (0.05 eV for each F; a root mean square), within our bar of 0.2 eV, r²SCAN's and DD-PBE0's 3%, and HISS's 6%. In crystalline In₂O₃ and ZnO, r²SCAN's search found no form that traps further electrons. That agrees with measured films of In₂O₃ and (Mg,Zn)O, in which F is a shallow donor, though most of their F gives no carrier. HSE06's gap of amorphous InGaZnO₄ is 21% under measured ones, and DD-PBE0's and HISS's are 8 to 9% over."], "members": [{"member": "In:Ga:Zn = 1:0:5, cooled at 30 K/ps", "note": "Over 8 of 12 sites, with a standard error of about 0.10. Those that have it needn't be typical. At 3 of the 8 the vacancy is shallow in r²SCAN. Hops were searched at 11 sites, which lets a form settle lower.", "r²SCAN": 1.04, "HSE06": 0.83, "DD-PBE0": 0.52, "HISS": 0.54, "HSE06, relaxed": 0.81}, {"member": "In:Ga:Zn = 0:1:5, cooled at 30 K/ps", "note": "Over 14 of 14 sites, with a standard error of about 0.05. Hops were searched at 14 sites, which lets a form settle lower.", "r²SCAN": 0.47, "HSE06": 0.23, "DD-PBE0": -0.21, "HISS": -0.07, "HSE06, relaxed": 0.21}], "agreement": {"margin": 0.14, "all methods": {"on_each_member's_sign": {"agree": 1, "disagree": 1}, "on_each_pair's_order": {"agree": 1, "disagree": 0}}, "HSE06 against r²SCAN": {"on_each_member's_sign": {"agree": 2, "disagree": 0}, "on_each_pair's_order": {"agree": 1, "disagree": 0}, "mean_difference": -0.225, "mean_absolute_difference_as_percent_of_the_mean_size": 29.8, "mean_absolute_difference_in_changes_between_members_as_percent_of_their_mean_size": 5.3}, "DD-PBE0 against r²SCAN": {"on_each_member's_sign": {"agree": 1, "disagree": 1}, "on_each_pair's_order": {"agree": 1, "disagree": 0}, "mean_difference": -0.6, "mean_absolute_difference_as_percent_of_the_mean_size": 79.5, "mean_absolute_difference_in_changes_between_members_as_percent_of_their_mean_size": 28.1}, "HISS against r²SCAN": {"on_each_member's_sign": {"agree": 1, "disagree": 0, "too_close_to_tell": 1}, "on_each_pair's_order": {"agree": 1, "disagree": 0}, "mean_difference": -0.52, "mean_absolute_difference_as_percent_of_the_mean_size": 68.9, "mean_absolute_difference_in_changes_between_members_as_percent_of_their_mean_size": 7.0}, "HSE06, relaxed against r²SCAN": {"on_each_member's_sign": {"agree": 2, "disagree": 0}, "on_each_pair's_order": {"agree": 1, "disagree": 0}, "mean_difference": -0.245, "mean_absolute_difference_as_percent_of_the_mean_size": 32.5, "mean_absolute_difference_in_changes_between_members_as_percent_of_their_mean_size": 5.3}}}, {"quantity": "the mean over sites of the energy of filling the same site's vacancy from ½F₂, from charge 0 to +1, with electrons at the conduction edge, in eV", "methods_and_checks": ["Plane-wave PAW DFT in our DFT code, in periodic amorphous cells of about 72 metal atoms that a learned potential quenched and r²SCAN relaxed. r²SCAN found the structures, and the hybrids are single points there. DD-PBE0 has 1/ε∞ of exact exchange, and HISS is a double range-separated hybrid. Each site is an O that was chosen at random, apart from its cell's others. \"HSE06, relaxed\" is no single point, but has each structure converged again in HSE06. At each charge DFT relaxed starting structures about the site. Where a first round of those gave a form of the wanted sort, with an even number of electrons, a learned potential proposed more. The lowest form of that sort was taken, which needn't be the lowest in the cell. Where hops were searched, it then settled, step by step, into any lower minimum that it reaches with its charge kept, either over less than 0.2 eV or, if that minimum is no hop away, by a way no higher than its lowest hop. The film wasn't annealed about it. At +1 it's the ion F⁻ at the chosen O's site, or within 2.5 Å of it. At −1, r²SCAN searched for a form that traps two further electrons on metals, of which one lies within 4.2 Å of that site or of the ion. Where there is none, or the level (+1/−1) lies over the conduction edge, it's a shallow donor as far as this search shows, and any such trap is at most metastable. Its starts had the ion at or beside its site, so that form and level are for an ion that has had no time to diffuse away. Parting into a neutral vacancy and a distant ion is often lower, and is estimated apart, where both were calculated. That adds the vacancy's formation energy to that of the added ion that is its cell's lowest in r²SCAN, with no interaction or barrier. Charge 0 wasn't searched, since all three traps of one electron that we tested gave it to the band in a larger cell. A formation energy has the Fermi level at the same method's conduction edge, counts F from ½F₂ and O from ½O₂ at rest, and has Kumagai and Oba's correction for a charge's images. A level (q/q′) is the Fermi level at which those charges' lowest forms tie. Unless they say otherwise, levels are counted from the same method's conduction edge in the perfect cell, with its atoms at rest, so a positive one is in the band. The valence edge is that cell's highest filled level, and a level under it means that the holes would rather be in the band. Two charges' forms may lie at different places, and what is calculated from both then includes the energy of that move. A site that has no such form, as one that traps nothing, has no value. Two sites that lead to one form count once. The methods share their sites, so they can agree on a difference that is only the sites' scatter. At 30 sites of ten such defects in three compositions, r²SCAN's search was repeated with up to twice the starts and other random shakes. Of their 55 forms, 51 kept their energy within 0.05 eV. The other four differed by 0.3 to 0.5 eV (20 to 35% of r²SCAN's mean gap), two each way, so a search can miss a lower form. The two that fell were among the five traps beside F or Cl, so the level (+1/−1) may well be too high, there by 0.15 eV. In cells four times as large, relaxed again in r²SCAN at the lower cutoff and with no new search, 55 formation energies moved by 0.13 eV, and 39 levels by 0.12 (root mean squares; both about 9% of that gap). Those of charged added O, of two holes and of two trapped electrons moved by up to 0.5. At the same structures, 16 r²SCAN levels differed in VASP by 0.04 eV, and 47 formation energies by 0.08 (root mean squares; 3 and 6% of that gap). From each method's conduction edge, 27 two-electron levels of added O, and of N, F or Cl in an O's place, lay on average 0.60 eV higher in r²SCAN than in the RPA with G₀W₀'s edge, and 0.42 higher in HSE06 (20 and 14% of G₀W₀'s gap). DD-PBE0's and HISS's differed from the RPA's by 2 and 4% of it (root mean squares). No energy or level of this defect in an amorphous film was compared with a measurement, so those and their trends with composition are unchecked. In crystals, the enthalpies of making ZnF₂ and GaF₃ from their metals' oxides and F₂, with O₂ given off, were compared with measured ones, at 298 K and with r²SCAN's harmonic modes. HSE06's were 2.5% off (0.05 eV for each F; a root mean square), within our bar of 0.2 eV, r²SCAN's and DD-PBE0's 3%, and HISS's 6%. In crystalline In₂O₃ and ZnO, r²SCAN's search found no form that traps further electrons. That agrees with measured films of In₂O₃ and (Mg,Zn)O, in which F is a shallow donor, though most of their F gives no carrier. HSE06's gap of amorphous InGaZnO₄ is 21% under measured ones, and DD-PBE0's and HISS's are 8 to 9% over."], "members": [{"member": "In:Ga:Zn = 1:0:5, cooled at 30 K/ps", "note": "Over 8 of 12 sites, with a standard error of about 0.12. Those that have it needn't be typical. Hops were searched at 11 sites, which lets a form settle lower.", "r²SCAN": -5.2, "HSE06": -4.81, "DD-PBE0": -4.52, "HISS": -4.95, "HSE06, relaxed": -4.78}, {"member": "In:Ga:Zn = 0:1:5, cooled at 30 K/ps", "note": "Over 14 of 14 sites, with a standard error of about 0.09. Hops were searched at 14 sites, which lets a form settle lower.", "r²SCAN": -4.46, "HSE06": -4.03, "DD-PBE0": -3.68, "HISS": -4.1, "HSE06, relaxed": -4.01}], "agreement": {"margin": 0.17, "all methods": {"on_each_member's_sign": {"agree": 2, "disagree": 0}, "on_each_pair's_order": {"agree": 1, "disagree": 0}}, "HSE06 against r²SCAN": {"on_each_member's_sign": {"agree": 2, "disagree": 0}, "on_each_pair's_order": {"agree": 1, "disagree": 0}, "mean_difference": 0.41, "mean_absolute_difference_as_percent_of_the_mean_size": 8.5, "mean_absolute_difference_in_changes_between_members_as_percent_of_their_mean_size": 5.4}, "DD-PBE0 against r²SCAN": {"on_each_member's_sign": {"agree": 2, "disagree": 0}, "on_each_pair's_order": {"agree": 1, "disagree": 0}, "mean_difference": 0.73, "mean_absolute_difference_as_percent_of_the_mean_size": 15.1, "mean_absolute_difference_in_changes_between_members_as_percent_of_their_mean_size": 13.5}, "HISS against r²SCAN": {"on_each_member's_sign": {"agree": 2, "disagree": 0}, "on_each_pair's_order": {"agree": 1, "disagree": 0}, "mean_difference": 0.305, "mean_absolute_difference_as_percent_of_the_mean_size": 6.3, "mean_absolute_difference_in_changes_between_members_as_percent_of_their_mean_size": 14.9}, "HSE06, relaxed against r²SCAN": {"on_each_member's_sign": {"agree": 2, "disagree": 0}, "on_each_pair's_order": {"agree": 1, "disagree": 0}, "mean_difference": 0.435, "mean_absolute_difference_as_percent_of_the_mean_size": 9.0, "mean_absolute_difference_in_changes_between_members_as_percent_of_their_mean_size": 4.1}}}, {"quantity": "the mean over sites of the energy of filling the same site's vacancy from ½F₂, from charge +2 to +1, with electrons at the conduction edge, in eV", "methods_and_checks": ["Plane-wave PAW DFT in our DFT code, in periodic amorphous cells of about 72 metal atoms that a learned potential quenched and r²SCAN relaxed. r²SCAN found the structures, and the hybrids are single points there. DD-PBE0 has 1/ε∞ of exact exchange, and HISS is a double range-separated hybrid. Each site is an O that was chosen at random, apart from its cell's others. \"HSE06, relaxed\" is no single point, but has each structure converged again in HSE06. At each charge DFT relaxed starting structures about the site. Where a first round of those gave a form of the wanted sort, with an even number of electrons, a learned potential proposed more. The lowest form of that sort was taken, which needn't be the lowest in the cell. Where hops were searched, it then settled, step by step, into any lower minimum that it reaches with its charge kept, either over less than 0.2 eV or, if that minimum is no hop away, by a way no higher than its lowest hop. The film wasn't annealed about it. At +1 it's the ion F⁻ at the chosen O's site, or within 2.5 Å of it. At −1, r²SCAN searched for a form that traps two further electrons on metals, of which one lies within 4.2 Å of that site or of the ion. Where there is none, or the level (+1/−1) lies over the conduction edge, it's a shallow donor as far as this search shows, and any such trap is at most metastable. Its starts had the ion at or beside its site, so that form and level are for an ion that has had no time to diffuse away. Parting into a neutral vacancy and a distant ion is often lower, and is estimated apart, where both were calculated. That adds the vacancy's formation energy to that of the added ion that is its cell's lowest in r²SCAN, with no interaction or barrier. Charge 0 wasn't searched, since all three traps of one electron that we tested gave it to the band in a larger cell. A formation energy has the Fermi level at the same method's conduction edge, counts F from ½F₂ and O from ½O₂ at rest, and has Kumagai and Oba's correction for a charge's images. A level (q/q′) is the Fermi level at which those charges' lowest forms tie. Unless they say otherwise, levels are counted from the same method's conduction edge in the perfect cell, with its atoms at rest, so a positive one is in the band. The valence edge is that cell's highest filled level, and a level under it means that the holes would rather be in the band. Two charges' forms may lie at different places, and what is calculated from both then includes the energy of that move. A site that has no such form, as one that traps nothing, has no value. Two sites that lead to one form count once. The methods share their sites, so they can agree on a difference that is only the sites' scatter. At 30 sites of ten such defects in three compositions, r²SCAN's search was repeated with up to twice the starts and other random shakes. Of their 55 forms, 51 kept their energy within 0.05 eV. The other four differed by 0.3 to 0.5 eV (20 to 35% of r²SCAN's mean gap), two each way, so a search can miss a lower form. The two that fell were among the five traps beside F or Cl, so the level (+1/−1) may well be too high, there by 0.15 eV. In cells four times as large, relaxed again in r²SCAN at the lower cutoff and with no new search, 55 formation energies moved by 0.13 eV, and 39 levels by 0.12 (root mean squares; both about 9% of that gap). Those of charged added O, of two holes and of two trapped electrons moved by up to 0.5. At the same structures, 16 r²SCAN levels differed in VASP by 0.04 eV, and 47 formation energies by 0.08 (root mean squares; 3 and 6% of that gap). From each method's conduction edge, 27 two-electron levels of added O, and of N, F or Cl in an O's place, lay on average 0.60 eV higher in r²SCAN than in the RPA with G₀W₀'s edge, and 0.42 higher in HSE06 (20 and 14% of G₀W₀'s gap). DD-PBE0's and HISS's differed from the RPA's by 2 and 4% of it (root mean squares). No energy or level of this defect in an amorphous film was compared with a measurement, so those and their trends with composition are unchecked. In crystals, the enthalpies of making ZnF₂ and GaF₃ from their metals' oxides and F₂, with O₂ given off, were compared with measured ones, at 298 K and with r²SCAN's harmonic modes. HSE06's were 2.5% off (0.05 eV for each F; a root mean square), within our bar of 0.2 eV, r²SCAN's and DD-PBE0's 3%, and HISS's 6%. In crystalline In₂O₃ and ZnO, r²SCAN's search found no form that traps further electrons. That agrees with measured films of In₂O₃ and (Mg,Zn)O, in which F is a shallow donor, though most of their F gives no carrier. HSE06's gap of amorphous InGaZnO₄ is 21% under measured ones, and DD-PBE0's and HISS's are 8 to 9% over."], "members": [{"member": "In:Ga:Zn = 1:0:5, cooled at 30 K/ps", "note": "Over 8 of 12 sites, with a standard error of about 0.13. Those that have it needn't be typical. Hops were searched at 11 sites, which lets a form settle lower.", "r²SCAN": -4.39, "HSE06": -4.41, "DD-PBE0": -4.74, "HISS": -5.09, "HSE06, relaxed": -4.42}, {"member": "In:Ga:Zn = 0:1:5, cooled at 30 K/ps", "note": "Over 14 of 14 sites, with a standard error of about 0.14. Hops were searched at 14 sites, which lets a form settle lower.", "r²SCAN": -4.82, "HSE06": -4.94, "DD-PBE0": -5.47, "HISS": -5.63, "HSE06, relaxed": -4.94}], "agreement": {"margin": 0.2, "all methods": {"on_each_member's_sign": {"agree": 2, "disagree": 0}, "on_each_pair's_order": {"agree": 1, "disagree": 0}}, "HSE06 against r²SCAN": {"on_each_member's_sign": {"agree": 2, "disagree": 0}, "on_each_pair's_order": {"agree": 1, "disagree": 0}, "mean_difference": -0.07, "mean_absolute_difference_as_percent_of_the_mean_size": 1.5, "mean_absolute_difference_in_changes_between_members_as_percent_of_their_mean_size": 23.3}, "DD-PBE0 against r²SCAN": {"on_each_member's_sign": {"agree": 2, "disagree": 0}, "on_each_pair's_order": {"agree": 1, "disagree": 0}, "mean_difference": -0.5, "mean_absolute_difference_as_percent_of_the_mean_size": 10.9, "mean_absolute_difference_in_changes_between_members_as_percent_of_their_mean_size": 69.8}, "HISS against r²SCAN": {"on_each_member's_sign": {"agree": 2, "disagree": 0}, "on_each_pair's_order": {"agree": 1, "disagree": 0}, "mean_difference": -0.755, "mean_absolute_difference_as_percent_of_the_mean_size": 16.4, "mean_absolute_difference_in_changes_between_members_as_percent_of_their_mean_size": 25.6}, "HSE06, relaxed against r²SCAN": {"on_each_member's_sign": {"agree": 2, "disagree": 0}, "on_each_pair's_order": {"agree": 1, "disagree": 0}, "mean_difference": -0.075, "mean_absolute_difference_as_percent_of_the_mean_size": 1.6, "mean_absolute_difference_in_changes_between_members_as_percent_of_their_mean_size": 20.9}}}]}